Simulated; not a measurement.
{"formula": "Sr2AuAs2", "space_group": "C2/m", "property": "relaxed structure and formation energy", "method": {"name": "r²SCAN+rVV10", "program": "dft"}, "notes": ["A learned potential took the relaxation's first steps, and DFT finished it. No distortion of lower symmetry was looked for, except any that an order of spins or orbitals brings, so the crystal may be unstable against one.", "The values with spin–orbit coupling rest on a further run, with no atom moved. All the others leave it out.", "The hull is built from a list of measured and predicted phases of these elements, in the same method. Most of those were relaxed by a learned potential and then loosely by DFT, which in a few left the potential's cell as it was.", "In our tests the cohesive energies of 22 transition metals missed by 0.4 eV per atom on average, and a compound carries its elements' errors in proportion.", "The states at the Fermi level are averaged over about 0.1 eV.", "A label such as Sr1 counts that element's sites, in the structure's order.", "The formation energy is relative to fcc Sr (ferromagnetic in r²SCAN+rVV10, unlike the real metal; the moments lower that metal by about 8 meV per Sr atom), fcc Au and grey As.", "Our list of phases has no other structure of this formula, so none was compared."], "values": {"formation_energy_eV_per_atom": -1.071, "energy_above_hull_meV_per_atom": 80, "cohesive_energy_eV_per_atom": 3.84, "band_gap_eV": 0.0, "states_at_fermi_level_per_eV_per_atom": 0.05, "unenhanced_sommerfeld_coefficient_mJ_per_K2_per_mol_of_atoms": 0.11, "density_g_per_cm3": 6.61, "volume_Å3_per_atom": 26.22, "magnetic_order": "none", "formation_energy_with_spin_orbit_eV_per_atom": -1.075, "band_gap_with_spin_orbit_eV": 0.0, "states_at_fermi_level_with_spin_orbit_per_eV_per_atom": 0.04, "dimensions_of_bonding": 3, "is_polar": false, "nearest_neighbours_Å": {"As–As": 2.49, "Au–As": 2.56, "Sr–As": 3.1}, "neighbours": {"Sr1": "6 As at 3.10 to 3.51 Å, 2 Au at 3.28 Å and 1 Sr at 3.38 Å [SrAs₆ trigonal prism]", "Sr2": "7 As at 3.19 to 3.50 Å and 4 Au (1 at 3.29, 2 at 3.35 and 1 at 3.44 Å)", "Au": "3 As (2 at 2.56 and 1 at 2.57 Å) and 6 Sr at 3.28 to 3.44 Å [AuAs₃ trigonal plane]", "As1": "1 As at 2.49 Å, 2 Au at 2.56 Å and 6 Sr at 3.25 to 3.50 Å", "As2": "1 Au at 2.57 Å and 7 Sr at 3.10 to 3.51 Å"}, "lowest_mixture_of_other_formulas": [{"formula": "SrAuAs", "space_group": "P6_3/mmc", "share_of_atoms": 0.6, "formation_energy_eV_per_atom": -1.053, "structure_is_from": "the Materials Project"}, {"formula": "SrAs", "space_group": "P-62m", "share_of_atoms": 0.4, "formation_energy_eV_per_atom": -1.297, "structure_is_from": "the Materials Project"}], "energy_above_that_mixture_meV_per_atom": 80}, "structure": {"cell": {"a": 11.545, "b": 4.409, "c": 11.114, "beta": 112.04}, "sites": [["Sr", "4i", 0.0832, 0, 0.4033], ["Sr", "4i", 0.3036, 0, 0.85], ["Au", "4i", 0.4256, 0, 0.1843], ["As", "4i", 0.0562, 0, 0.9237], ["As", "4i", 0.3349, 0, 0.3631]], "relaxed_in": "r²SCAN+rVV10", "before_relaxation": {"source": "a calculated one from the Alexandria database", "space_group": "C2/m", "cell": {"a": 11.743, "b": 4.455, "c": 11.26, "beta": 112.27}, "sites": [["Sr", "4i", 0.0847, 0, 0.4034], ["Sr", "4i", 0.3036, 0, 0.8492], ["Au", "4i", 0.4249, 0, 0.1856], ["As", "4i", 0.0562, 0, 0.9241], ["As", "4i", 0.3354, 0, 0.3644]]}}, "notes_on_the_results": {"notes": ["Through its 6 As, Sr1 shares faces with 2 Sr, edges with 9 Sr and 2 Au, and corners with 10 Sr (Sr–As–Sr 133 to 166°) and 3 Au. Through its 7 As, Sr2 shares faces with 4 Sr, edges with 7 Sr and 4 Au, and corners with 10 Sr and 4 Au. Through its 3 As, Au shares edges with 6 Sr, and corners with 7 Sr and 2 Au (Au–As–Au 119°).", "No moments survive from a start with parallel spins.", "It has no gap, as the valence and conduction bands overlap, by at least 0.60 eV.", "With spin–orbit coupling it has no gap, as the valence and conduction bands overlap by at least 0.54 eV. Without it there is none, as they overlap by at least 0.60 eV. The two overlaps come from different k-points, so a change in them needn't all be the coupling's."], "on_the_method": {"known_error": "On compounds with a large volume per atom in our tests, it missed measured formation enthalpies by 0.06 eV per atom and volumes by 1.7% on average. Its competing phases and elements may have used any of our builds. Put on one zero, their energies agreed within 0.13 meV per atom in nine of ten, but about one magnetic run in fifty ended in another state."}}, "run_times": {"relaxation_and_ground_state": ["The learned potential PET-MAD, first guess at the structure, which DFT may not use (10 atoms): 16 s on 4 vCPUs (AMD EPYC).", "r²SCAN+rVV10 single point, 2 runs (10 atoms): 15 s (128 k-points, light settings) and 22 s (40 k-points, spin-polarised) on 4 vCPUs (Intel Xeon).", "r²SCAN+rVV10 single point, 2 runs (10 atoms): 9 s (128 k-points, spin-polarised, light settings) and 13 s (400 k-points) on 16 vCPUs (AMD EPYC).", "r²SCAN+rVV10 relaxation (10 atoms, 180 k-points, 6 steps): 16 s on 16 vCPUs (Intel Xeon).", "r²SCAN+rVV10 single point with band energies, 3 runs (10 atoms, 180 k-points): from 7 s (bands at 11 k-points) to 27 s (bands at 253 k-points) on 16 vCPUs (AMD EPYC), summing to 43 s.", "r²SCAN+rVV10 single point with density of states (10 atoms, 100 k-points, 800-point k-mesh for the density of states): 17 s on 16 vCPUs (AMD EPYC).", "r²SCAN+rVV10+SOC single point with density of states (10 atoms, 100 k-points, 800-point k-mesh for the density of states): 49 s on 16 vCPUs (AMD EPYC).", "r²SCAN+rVV10+SOC single point with band energies (10 atoms, 100 k-points, bands at 10 k-points): 13 s on 16 vCPUs (AMD EPYC).", "Together these used 46 vCPU-minutes."]}}